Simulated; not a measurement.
{"formula": "Yb2GeSe4", "space_group": "P2_1/m", "property": "a calculation that gave no result", "of": {"calculation": "a slab", "settings": {"faces": 3, "most_electrons": 2100, "hybrid_electrons": 1200, "states": true, "thickness": 12, "hybrid": false}, "face": "(1 0 -2)", "cut": "1 of 2"}, "method": {"name": "a slab, for the crystal as relaxed in r²SCAN+rVV10", "program": "dft"}, "notes": ["The remaining notes are on the crystal's structure and ground state.", "A real form can lie above another if it is made at high pressure or temperature. DFT can also misrank two forms, as r²SCAN puts rutile above anatase, and hcp Co above bcc.", "r²SCAN binds trivalent Yb too weakly, by about 0.6 eV for each Yb atom beyond its usual error, and divalent YbCl₂ by 0.4, in our tests against measurement."], "caution": "The crystal's structure or ground state is in some doubt; see the notes after the results.", "structure": {"cell": {"a": 6.727, "b": 6.869, "c": 7.846, "beta": 106.76}, "sites": [["Yb", "2e", 0.2403, 0.25, 0.0635], ["Yb", "2e", 0.2203, 0.25, 0.5512], ["Ge", "2e", 0.7483, 0.25, 0.1854], ["Se", "2e", 0.5725, 0.25, 0.4076], ["Se", "2e", 0.5642, 0.25, 0.8768], ["Se", "4f", -0.0028, 0.5062, 0.246]], "relaxed_in": "r²SCAN+rVV10", "starting_structure": "a calculated one from the Materials Project"}, "ground_state": {"method": "r²SCAN+rVV10", "program": "dft", "energy_above_hull_meV_per_atom": 135, "magnetic_order": "ferromagnetic", "kind_of_order_is_decided_in_this_method": false}, "notes_on_the_results": {"notes": ["The slab of (1 0 -2) gave no values. A run needed more time or memory than it was given.", "The remaining notes are on the crystal's structure and ground state.", "Another structure of this formula, one built by analogy with a form of Sr₂GeSe₄, in space group Ama2, lies 45 meV per atom below the crystal.", "The magnetic order is undecided, since no order with opposed spins was tried. DFT often gives a metal weak moments that the real one lacks, so this one's may not be real.", "r²SCAN puts ytterbium's filled 4f states too high, which often closes a gap, and then makes its magnetic order unreliable. In that functional the crystal's electrons nearly fill whole bands, so the real one may well be a semiconductor.", "Its moment on Yb probably comes from its 4f states lying too high, since divalent Yb has none."]}, "run_times": {"this_calculation": ["The learned potential PET-OMat, first guess at the structure, which DFT may not use (14 atoms): 12 s on 4 vCPUs (AMD EPYC).", "The learned potential PET-OMat, screening and relaxations of candidate slabs, 3 runs (at most 96 atoms): from 1.7 min (1 face) to 9.9 min (15 faces) on 16 vCPUs, summing to 14 min.", "r²SCAN+rVV10 relaxation in a fixed cell, with its SCF unconverged, 2 runs (56 atoms, 18 k-points, spin-polarised, cell with vacuum): 32 to 49 min each on 32 vCPUs (AMD EPYC).", "r²SCAN+rVV10 relaxation in a fixed cell, with its SCF unconverged, 2 runs (42 atoms, 18 k-points, spin-polarised, cell with vacuum): 17 to 60 min each on 16 vCPUs.", "r²SCAN+rVV10 relaxation in a fixed cell, out of memory, 2 runs (18 k-points, spin-polarised, cell with vacuum): 3 s (42 atoms) and 4 s (56 atoms) on 32 vCPUs (Intel Xeon).", "r²SCAN+rVV10 relaxation in a fixed cell, 3 runs (spin-polarised, cell with vacuum): from 2.5 min (28 atoms, 30 k-points, 6 steps) to 9.9 min (56 atoms, 18 k-points, 10 steps) on 16 vCPUs, summing to 17 min.", "r²SCAN+rVV10 single point, 6 runs (spin-polarised): from 76 s (28 atoms, 56 k-points, cell with vacuum) to 11 min (14 atoms, 720 k-points) on 16 vCPUs, summing to 25 min.", "Together these used 79 vCPU-hours."]}}